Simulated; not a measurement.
{"material": "amorphous Hf₀.₆Ta₀.₄O₁.₆N₀.₄ on 4H-SiC", "family": "amorphous insulators on GaN and silicon carbide", "design": {"channel": "4H-SiC", "host": "Hf", "guest": "Ta", "share": 0.4, "nitrogen": 0.2}, "what": "one periodic stack of amorphous Hf₀.₆Ta₀.₄O₁.₆N₀.₄ and 4H-SiC(0001), with two interfaces", "formula": "Hf19Ta13C120H24N15O60Si120", "method": "Quenched from the melt with the learned potential PET-MAD, and partly relaxed in r²SCAN with the channel's inner planes held. The barriers use this stack's line-up, HSE06 edges for the channel, and dielectric-dependent PBE0 edges for the vibrating glass. The channel is two mirrored halves, whose backs are capped with hydrogen and face each other across a gap.", "check_against_measurements": {"summary": "Barriers for holes were compared with 18 photoemission values from three groups, mostly of simple oxides on GaN. A change of insulator within one group's values was 0.63 eV off, against 1.03 eV for predicting no change, but among the metal oxides alone it was hardly better than predicting no change. Barriers for electrons failed the same check (1.6 eV off, no better than no change), and oxynitrides, the interface's own dipole and the other properties are unchecked.", "properties": {"barrier for holes": {"bar": "missed, with an error in a change of 0.63 eV, where 0.5 was allowed and predicting no change gives 1.03", "least_change_taken_as_resolved": "0.65 eV"}}, "failed": {"barrier for electrons": "an error in a change of 1.63 eV, against a bar of 0.50 and 1.60 for predicting no change"}}, "known_limit": "Against 12 measured cases on GaN and SiC, ten of this method's conduction edges were within about 0.8 eV, as often high as low. MgO's was about 3 eV too low, and that of an oxide of Al and Ti 1.5 eV too high. So a change in the barrier for electrons between insulators was no better than predicting none.", "caveats": ["By our own rule, a cell is partly crystallised if its cations' strongest Bragg peak is over half a perfect crystal's. Glassy ones have 0.15 to 0.4 of it, and some lie between.", "The hybrid's gaps of these glasses can miss those of real films by about 2 eV either way. Silica's is 9.9 eV against a measured 8.9 (Afanas'ev and Stesmans, 2000), and MgO's barriers on GaN are 2.3 eV for holes and 0.1 for electrons, against a measured 1.2 and 2.8 (Supardan and colleagues, 2019)."], "against_photoemission": "This very pair wasn't compared. In the check's HfO₂ on 4H-SiC, the insulator's conduction edge over the channel's valence edge is 0.23 eV above one group's measured value, and the barrier for holes is 0.57 eV above one group's measured value. Nitrogen moves the valence edge, and this design may miss by another amount.", "quench_ps": 13.8, "partly_crystallised": false, "strongest_bragg_peak_of_the_cations": 0.37, "barriers_ev": {"electrons": -0.071, "holes": 1.349}, "r2scan_gap_at_one_k_point_ev": 2.44, "largest_force_left_ev_angstrom": 0.794, "structure_from_learned_potential": {"lattice_angstrom": [[9.228, 5.328, 0.0], [-9.228, 5.328, 0.0], [0.0, 0.0, 46.037]], "sites_fractional": [["Si", 0.002, 0.5059, 0.5949], ["Si", 0.1665, 0.8368, 0.5958], ["Si", 0.0003, 0.003, 0.5965], ["Si", 0.167, 0.3369, 0.5948], ["Si", 0.3361, 0.6748, 0.5964], ["Si", 0.3334, 0.1708, 0.5954], ["Si", 0.4981, 0.5033, 0.5954], ["Si", 0.6695, 0.8372, 0.5939], ["Si", 0.5016, 0.0052, 0.5951], ["Si", 0.6664, 0.338, 0.5953], ["Si", 0.831, 0.6692, 0.5958], ["Si", 0.8323, 0.1714, 0.5951], ["C", 0.1684, 0.671, 0.5818], ["C", 0.3334, 0.0033, 0.5822], ["C", 0.1661, 0.17, 0.5818], ["C", 0.3321, 0.5046, 0.582], ["C", 0.5016, 0.8378, 0.5815], ["C", 0.4998, 0.3372, 0.5818], ["C", 0.666, 0.6683, 0.5816], ["C", 0.8353, 0.0052, 0.5818], ["C", 0.6668, 0.1712, 0.5813], ["C", 0.8343, 0.5044, 0.5821], ["C", 0.9986, 0.8353, 0.5823], ["C", 0.0007, 0.3374, 0.5819], ["Si", 0.1671, 0.6674, 0.5408], ["Si", 0.3332, 0.0005, 0.5409], ["Si", 0.1664, 0.1672, 0.5408], ["Si", 0.3329, 0.5008, 0.5408], ["Si", 0.4999, 0.834, 0.5406], ["Si", 0.4998, 0.3339, 0.5407], ["Si", 0.6666, 0.6666, 0.5405], ["Si", 0.8339, 0.0011, 0.5407], ["Si", 0.6665, 0.1672, 0.5405], ["Si", 0.8335, 0.5009, 0.5407], ["Si", 0.9996, 0.8335, 0.541], ["Si", 0.0002, 0.334, 0.5406], ["C", 0.1667, 0.5, 0.527], ["C", 0.3333, 0.8333, 0.527], ["C", 0.1667, 1.0, 0.527], ["C", 0.3333, 0.3333, 0.527], ["C", 0.5, 0.6667, 0.527], ["C", 0.5, 0.1667, 0.527], ["C", 0.6667, 0.5, 0.527], ["C", 0.8333, 0.8333, 0.527], ["C", 0.6667, 1.0, 0.527], ["C", 0.8333, 0.3333, 0.527], ["C", 0.0, 0.6667, 0.527], ["C", 0.0, 0.1667, 0.527], ["Si", 0.1667, 0.5, 0.4859], ["Si", 0.3333, 0.8333, 0.4859], ["Si", 0.1667, 1.0, 0.4859], ["Si", 0.3333, 0.3333, 0.4859], ["Si", 0.5, 0.6667, 0.4859], ["Si", 0.5, 0.1667, 0.4859], ["Si", 0.6667, 0.5, 0.4859], ["Si", 0.8333, 0.8333, 0.4859], ["Si", 0.6667, 1.0, 0.4859], ["Si", 0.8333, 0.3333, 0.4859], ["Si", 0.0, 0.6667, 0.4859], ["Si", 0.0, 0.1667, 0.4859], ["C", 0.1667, 0.6667, 0.4722], ["C", 0.3333, 0.0, 0.4722], ["C", 0.1667, 0.1667, 0.4722], ["C", 0.3333, 0.5, 0.4722], ["C", 0.5, 0.8333, 0.4722], ["C", 0.5, 0.3333, 0.4722], ["C", 0.6667, 0.6667, 0.4722], ["C", 0.8333, 0.0, 0.4722], ["C", 0.6667, 0.1667, 0.4722], ["C", 0.8333, 0.5, 0.4722], ["C", 0.0, 0.8333, 0.4722], ["C", 0.0, 0.3333, 0.4722], ["Si", 0.1667, 0.6667, 0.4312], ["Si", 0.3333, 0.0, 0.4312], ["Si", 0.1667, 0.1667, 0.4312], ["Si", 0.3333, 0.5, 0.4312], ["Si", 0.5, 0.8333, 0.4312], ["Si", 0.5, 0.3333, 0.4312], ["Si", 0.6667, 0.6667, 0.4312], ["Si", 0.8333, 0.0, 0.4312], ["Si", 0.6667, 0.1667, 0.4312], ["Si", 0.8333, 0.5, 0.4312], ["Si", 0.0, 0.8333, 0.4312], ["Si", 0.0, 0.3333, 0.4312], ["C", 1.0, 0.5, 0.4176], ["C", 0.1667, 0.8333, 0.4176], ["C", 0.0, 0.0, 0.4176], ["C", 0.1667, 0.3333, 0.4176], ["C", 0.3333, 0.6667, 0.4176], ["C", 0.3333, 0.1667, 0.4176], ["C", 0.5, 0.5, 0.4176], ["C", 0.6667, 0.8333, 0.4176], ["C", 0.5, 1.0, 0.4176], ["C", 0.6667, 0.3333, 0.4176], ["C", 0.8333, 0.6667, 0.4176], ["C", 0.8333, 0.1667, 0.4176], ["Si", 1.0, 0.5, 0.3765], ["Si", 0.1667, 0.8333, 0.3765], ["Si", 0.0, 0.0, 0.3765], ["Si", 0.1667, 0.3333, 0.3765], ["Si", 0.3333, 0.6667, 0.3765], ["Si", 0.3333, 0.1667, 0.3765], ["Si", 0.5, 0.5, 0.3765], ["Si", 0.6667, 0.8333, 0.3765], ["Si", 0.5, 1.0, 0.3765], ["Si", 0.6667, 0.3333, 0.3765], ["Si", 0.8333, 0.6667, 0.3765], ["Si", 0.8333, 0.1667, 0.3765], ["C", 0.1667, 0.6667, 0.3628], ["C", 0.3333, 0.0, 0.3628], ["C", 0.1667, 0.1667, 0.3628], ["C", 0.3333, 0.5, 0.3628], ["C", 0.5, 0.8333, 0.3628], ["C", 0.5, 0.3333, 0.3628], ["C", 0.6667, 0.6667, 0.3628], ["C", 0.8333, 0.0, 0.3628], ["C", 0.6667, 0.1667, 0.3628], ["C", 0.8333, 0.5, 0.3628], ["C", 0.0, 0.8333, 0.3628], ["C", 0.0, 0.3333, 0.3628], ["H", 0.1667, 0.6667, 0.3396], ["H", 0.3333, 0.0, 0.3396], ["H", 0.1667, 0.1667, 0.3396], ["H", 0.3333, 0.5, 0.3396], ["H", 0.5, 0.8333, 0.3396], ["H", 0.5, 0.3333, 0.3396], ["H", 0.6667, 0.6667, 0.3396], ["H", 0.8333, 0.0, 0.3396], ["H", 0.6667, 0.1667, 0.3396], ["H", 0.8333, 0.5, 0.3396], ["H", 0.0, 0.8333, 0.3396], ["H", 0.0, 0.3333, 0.3396], ["Si", 0.0005, 0.5011, 0.0001], ["Si", 0.168, 0.8332, 0.9991], ["Si", 0.0023, 0.0002, 0.0004], ["Si", 0.1662, 0.3329, 0.9993], ["Si", 0.3321, 0.6654, 0.0009], ["Si", 0.336, 0.1663, 0.9995], ["Si", 0.4955, 0.4979, 0.002], ["Si", 0.6664, 0.8347, 0.0015], ["Si", 0.4982, 0.9955, 0.0002], ["Si", 0.6625, 0.3376, 0.9979], ["Si", 0.8266, 0.664, 0.998], ["Si", 0.8342, 0.1705, 0.0005], ["C", 0.1667, 0.6682, 0.0137], ["C", 0.3331, 0.9988, 0.0136], ["C", 0.1686, 0.1676, 0.013], ["C", 0.3294, 0.4984, 0.0141], ["C", 0.4991, 0.8318, 0.0144], ["C", 0.4985, 0.3324, 0.0143], ["C", 0.6651, 0.6668, 0.0139], ["C", 0.8347, 0.0018, 0.0139], ["C", 0.6643, 0.1684, 0.0118], ["C", 0.8317, 0.5004, 0.0123], ["C", 0.9981, 0.8299, 0.0118], ["C", 0.0011, 0.3344, 0.0137], ["Si", 0.1667, 0.6673, 0.0547], ["Si", 0.3332, 0.9997, 0.0546], ["Si", 0.1673, 0.1673, 0.0544], ["Si", 0.3321, 0.4993, 0.055], ["Si", 0.4997, 0.8331, 0.0551], ["Si", 0.4998, 0.3327, 0.0548], ["Si", 0.6668, 0.6667, 0.0549], ["Si", 0.8338, 0.0005, 0.0549], ["Si", 0.666, 0.1675, 0.054], ["Si", 0.8327, 0.5001, 0.054], ["Si", 0.9995, 0.8321, 0.0541], ["Si", 0.0005, 0.3335, 0.0547], ["C", 0.1667, 0.5, 0.0682], ["C", 0.3333, 0.8333, 0.0682], ["C", 0.1667, 1.0, 0.0682], ["C", 0.3333, 0.3333, 0.0682], ["C", 0.5, 0.6667, 0.0682], ["C", 0.5, 0.1667, 0.0682], ["C", 0.6667, 0.5, 0.0682], ["C", 0.8333, 0.8333, 0.0682], ["C", 0.6667, 1.0, 0.0682], ["C", 0.8333, 0.3333, 0.0682], ["C", 0.0, 0.6667, 0.0682], ["C", 0.0, 0.1667, 0.0682], ["Si", 0.1667, 0.5, 0.1094], ["Si", 0.3333, 0.8333, 0.1094], ["Si", 0.1667, 1.0, 0.1094], ["Si", 0.3333, 0.3333, 0.1094], ["Si", 0.5, 0.6667, 0.1094], ["Si", 0.5, 0.1667, 0.1094], ["Si", 0.6667, 0.5, 0.1094], ["Si", 0.8333, 0.8333, 0.1094], ["Si", 0.6667, 1.0, 0.1094], ["Si", 0.8333, 0.3333, 0.1094], ["Si", 0.0, 0.6667, 0.1094], ["Si", 0.0, 0.1667, 0.1094], ["C", 0.1667, 0.6667, 0.1231], ["C", 0.3333, 0.0, 0.1231], ["C", 0.1667, 0.1667, 0.1231], ["C", 0.3333, 0.5, 0.1231], ["C", 0.5, 0.8333, 0.1231], ["C", 0.5, 0.3333, 0.1231], ["C", 0.6667, 0.6667, 0.1231], ["C", 0.8333, 0.0, 0.1231], ["C", 0.6667, 0.1667, 0.1231], ["C", 0.8333, 0.5, 0.1231], ["C", 0.0, 0.8333, 0.1231], ["C", 0.0, 0.3333, 0.1231], ["Si", 0.1667, 0.6667, 0.1641], ["Si", 0.3333, 0.0, 0.1641], ["Si", 0.1667, 0.1667, 0.1641], ["Si", 0.3333, 0.5, 0.1641], ["Si", 0.5, 0.8333, 0.1641], ["Si", 0.5, 0.3333, 0.1641], ["Si", 0.6667, 0.6667, 0.1641], ["Si", 0.8333, 0.0, 0.1641], ["Si", 0.6667, 0.1667, 0.1641], ["Si", 0.8333, 0.5, 0.1641], ["Si", 0.0, 0.8333, 0.1641], ["Si", 0.0, 0.3333, 0.1641], ["C", 1.0, 0.5, 0.1776], ["C", 0.1667, 0.8333, 0.1776], ["C", 0.0, 0.0, 0.1776], ["C", 0.1667, 0.3333, 0.1776], ["C", 0.3333, 0.6667, 0.1776], ["C", 0.3333, 0.1667, 0.1776], ["C", 0.5, 0.5, 0.1776], ["C", 0.6667, 0.8333, 0.1776], ["C", 0.5, 1.0, 0.1776], ["C", 0.6667, 0.3333, 0.1776], ["C", 0.8333, 0.6667, 0.1776], ["C", 0.8333, 0.1667, 0.1776], ["Si", 1.0, 0.5, 0.2188], ["Si", 0.1667, 0.8333, 0.2188], ["Si", 0.0, 0.0, 0.2188], ["Si", 0.1667, 0.3333, 0.2188], ["Si", 0.3333, 0.6667, 0.2188], ["Si", 0.3333, 0.1667, 0.2188], ["Si", 0.5, 0.5, 0.2188], ["Si", 0.6667, 0.8333, 0.2188], ["Si", 0.5, 1.0, 0.2188], ["Si", 0.6667, 0.3333, 0.2188], ["Si", 0.8333, 0.6667, 0.2188], ["Si", 0.8333, 0.1667, 0.2188], ["C", 0.1667, 0.6667, 0.2325], ["C", 0.3333, 0.0, 0.2325], ["C", 0.1667, 0.1667, 0.2325], ["C", 0.3333, 0.5, 0.2325], ["C", 0.5, 0.8333, 0.2325], ["C", 0.5, 0.3333, 0.2325], ["C", 0.6667, 0.6667, 0.2325], ["C", 0.8333, 0.0, 0.2325], ["C", 0.6667, 0.1667, 0.2325], ["C", 0.8333, 0.5, 0.2325], ["C", 0.0, 0.8333, 0.2325], ["C", 0.0, 0.3333, 0.2325], ["H", 0.1667, 0.6667, 0.2557], ["H", 0.3333, 0.0, 0.2557], ["H", 0.1667, 0.1667, 0.2557], ["H", 0.3333, 0.5, 0.2557], ["H", 0.5, 0.8333, 0.2557], ["H", 0.5, 0.3333, 0.2557], ["H", 0.6667, 0.6667, 0.2557], ["H", 0.8333, 0.0, 0.2557], ["H", 0.6667, 0.1667, 0.2557], ["H", 0.8333, 0.5, 0.2557], ["H", 0.0, 0.8333, 0.2557], ["H", 0.0, 0.3333, 0.2557], ["Hf", 0.0279, 0.5241, 0.8199], ["O", 0.8186, 0.6648, 0.6323], ["O", 0.5168, 0.7767, 0.8742], ["N", 0.0068, 0.002, 0.6335], ["O", 0.0044, 0.491, 0.9061], ["Hf", 0.1616, 0.6981, 0.6625], ["O", 0.3223, 0.6479, 0.9132], ["O", 0.0165, 0.5044, 0.9653], ["O", 0.8279, 0.2151, 0.8975], ["Hf", 0.9853, 0.3387, 0.6587], ["O", 0.584, 0.6486, 0.9199], ["O", 0.0002, 0.1853, 0.6826], ["O", 0.806, 0.8941, 0.6879], ["O", 0.892, 0.5125, 0.8518], ["Ta", 0.651, 0.1513, 0.8158], ["O", 0.7927, 0.6497, 0.9623], ["O", 0.8456, 0.3159, 0.8008], ["O", 0.3371, 0.338, 0.7992], ["O", 0.8397, 0.9997, 0.7433], ["O", 0.2041, 0.0354, 0.7834], ["N", 0.8243, 0.0311, 0.8576], ["O", 0.4797, 0.1783, 0.6835], ["N", 0.6654, 0.3418, 0.6325], ["Hf", 0.3503, 0.5197, 0.6586], ["O", 0.9882, 0.6436, 0.7925], ["O", 0.1703, 0.3364, 0.9624], ["O", 0.6912, 0.9421, 0.9146], ["O", 0.0073, 0.5094, 0.6312], ["Ta", 0.4124, 0.7446, 0.7223], ["Hf", 0.6294, 0.0084, 0.8777], ["Ta", 0.8295, 0.0714, 0.7066], ["Ta", 0.3275, 0.996, 0.9394], ["O", 0.4849, 0.9715, 0.9643], ["Hf", 0.4054, 0.5376, 0.8926], ["O", 0.3628, 0.1236, 0.7342], ["Ta", 0.8324, 0.4007, 0.8849], ["O", 0.4897, 0.4907, 0.9669], ["O", 0.1657, 0.3388, 0.6326], ["Hf", 0.4704, 0.3354, 0.7073], ["N", 0.1276, 0.9879, 0.6868], ["Hf", 0.1478, 0.4976, 0.9357], ["N", 0.5148, 0.0147, 0.6328], ["Hf", 0.6641, 0.8413, 0.7703], ["O", 0.0339, 0.3555, 0.8495], ["O", 0.4307, 0.3784, 0.7489], ["Hf", 0.9279, 0.9969, 0.8221], ["O", 0.27, 0.6011, 0.7454], ["Hf", 0.8522, 0.0243, 0.943], ["N", 0.9695, 0.671, 0.6782], ["Hf", 0.4139, 0.7299, 0.8353], ["Ta", 0.3737, 0.2014, 0.7758], ["O", 0.213, 0.6838, 0.834], ["N", 0.5237, 0.1884, 0.7938], ["O", 0.6824, 0.2207, 0.8569], ["O", 0.1916, 0.3727, 0.9054], ["Hf", 0.1746, 0.1521, 0.6581], ["Ta", 0.6163, 0.1806, 0.6583], ["O", 0.6514, 0.3614, 0.9628], ["Ta", 0.2041, 0.3494, 0.8278], ["O", 0.5352, 0.6674, 0.7414], ["O", 0.4738, 0.6918, 0.6856], ["Hf", 0.4994, 0.8099, 0.9348], ["Ta", 0.6317, 0.5082, 0.9386], ["O", 0.7186, 0.458, 0.9056], ["O", 0.3332, 0.6627, 0.9652], ["O", 0.8356, 0.1889, 0.6308], ["O", 0.1636, 0.828, 0.6311], ["O", 0.1849, 0.843, 0.9625], ["N", 0.3503, 0.5019, 0.8495], ["Ta", 0.7884, 0.5097, 0.6636], ["O", 0.2413, 0.0515, 0.9112], ["N", 0.4974, 0.6989, 0.7978], ["O", 0.4308, 0.3745, 0.9139], ["N", 0.7187, 0.035, 0.7935], ["O", 0.0435, 0.8999, 0.8259], ["O", 0.5402, 0.9087, 0.7416], ["O", 0.5238, 0.9635, 0.8372], ["O", 0.3175, 0.3417, 0.684], ["Ta", 0.2257, 0.942, 0.7156], ["O", 0.4835, 0.5068, 0.6306], ["Hf", 0.9294, 0.8422, 0.6648], ["O", 0.095, 0.841, 0.7444], ["N", 0.3022, 0.8228, 0.6977], ["Ta", 0.9786, 0.19, 0.8768], ["O", 0.4521, 0.9559, 0.9115], ["O", 0.814, 0.3406, 0.677], ["N", 0.3389, 0.1558, 0.962], ["O", 0.173, 0.4613, 0.7977], ["Hf", 0.5439, 0.8592, 0.6547], ["Hf", 0.2353, 0.2233, 0.9297], ["O", 0.1174, 0.1685, 0.8509], ["O", 0.6763, 0.8394, 0.6296], ["N", 0.3474, 0.6897, 0.6344], ["Hf", 0.889, 0.1949, 0.7721], ["O", 0.6692, 0.8499, 0.9656], ["O", 0.0315, 0.1735, 0.7972], ["N", 0.8483, 0.8392, 0.787], ["O", 0.1618, 0.5091, 0.6767], ["N", 0.6509, 0.4945, 0.6897], ["O", 0.8415, 0.1731, 0.9648], ["Hf", 0.3783, 0.53, 0.7714], ["O", 0.8695, 0.2381, 0.7298], ["Ta", 0.0226, 0.8321, 0.787], ["O", 0.6607, 0.0407, 0.6831], ["O", 0.3254, 0.1741, 0.6306], ["O", 0.0132, 0.1082, 0.9124], ["O", 0.0027, 0.0027, 0.9648]]}, "structure_after_r2scan": {"lattice_angstrom": [[9.228, 5.328, 0.0], [-9.228, 5.328, 0.0], [0.0, 0.0, 46.037]], "sites_fractional": [["Si", 0.0019, 0.5016, 0.5951], ["Si", 0.1656, 0.8323, 0.5959], ["Si", 0.0006, 0.9988, 0.5968], ["Si", 0.1666, 0.3328, 0.5946], ["Si", 0.3355, 0.6708, 0.5962], ["Si", 0.3334, 0.1681, 0.5953], ["Si", 0.4987, 0.5001, 0.595], ["Si", 0.6696, 0.8343, 0.5938], ["Si", 0.5017, 0.0023, 0.5946], ["Si", 0.6667, 0.3347, 0.5953], ["Si", 0.8318, 0.6661, 0.5958], ["Si", 0.8326, 0.1686, 0.5946], ["C", 0.1678, 0.6675, 0.5818], ["C", 0.3325, 0.0001, 0.5823], ["C", 0.1659, 0.1668, 0.5818], ["C", 0.3321, 0.5013, 0.5819], ["C", 0.5016, 0.8348, 0.5813], ["C", 0.5001, 0.3343, 0.5817], ["C", 0.6667, 0.6659, 0.5815], ["C", 0.8357, 0.0024, 0.5819], ["C", 0.667, 0.1687, 0.581], ["C", 0.8347, 0.5014, 0.5821], ["C", 0.9988, 0.8322, 0.5823], ["C", 0.0011, 0.3347, 0.5816], ["Si", 0.1669, 0.6667, 0.5408], ["Si", 0.333, 0.9998, 0.5409], ["Si", 0.1662, 0.1665, 0.5408], ["Si", 0.3327, 0.5002, 0.5407], ["Si", 0.4999, 0.8334, 0.5405], ["Si", 0.4999, 0.3333, 0.5407], ["Si", 0.6668, 0.6662, 0.5406], ["Si", 0.8341, 0.0006, 0.5408], ["Si", 0.6665, 0.1669, 0.5404], ["Si", 0.8337, 0.5005, 0.5408], ["Si", 0.9996, 0.8329, 0.541], ["Si", 0.0004, 0.3336, 0.5405], ["C", 0.1667, 0.5, 0.527], ["C", 0.3333, 0.8333, 0.527], ["C", 0.1667, 1.0, 0.527], ["C", 0.3333, 0.3333, 0.527], ["C", 0.5, 0.6667, 0.527], ["C", 0.5, 0.1667, 0.527], ["C", 0.6667, 0.5, 0.527], ["C", 0.8333, 0.8333, 0.527], ["C", 0.6667, 1.0, 0.527], ["C", 0.8333, 0.3333, 0.527], ["C", 0.0, 0.6667, 0.527], ["C", 0.0, 0.1667, 0.527], ["Si", 0.1667, 0.5, 0.4859], ["Si", 0.3333, 0.8333, 0.4859], ["Si", 0.1667, 1.0, 0.4859], ["Si", 0.3333, 0.3333, 0.4859], ["Si", 0.5, 0.6667, 0.4859], ["Si", 0.5, 0.1667, 0.4859], ["Si", 0.6667, 0.5, 0.4859], ["Si", 0.8333, 0.8333, 0.4859], ["Si", 0.6667, 1.0, 0.4859], ["Si", 0.8333, 0.3333, 0.4859], ["Si", 0.0, 0.6667, 0.4859], ["Si", 0.0, 0.1667, 0.4859], ["C", 0.1667, 0.6667, 0.4722], ["C", 0.3333, 0.0, 0.4722], ["C", 0.1667, 0.1667, 0.4722], ["C", 0.3333, 0.5, 0.4722], ["C", 0.5, 0.8333, 0.4722], ["C", 0.5, 0.3333, 0.4722], ["C", 0.6667, 0.6667, 0.4722], ["C", 0.8333, 0.0, 0.4722], ["C", 0.6667, 0.1667, 0.4722], ["C", 0.8333, 0.5, 0.4722], ["C", 0.0, 0.8333, 0.4722], ["C", 0.0, 0.3333, 0.4722], ["Si", 0.1667, 0.6667, 0.4312], ["Si", 0.3333, 0.0, 0.4312], ["Si", 0.1667, 0.1667, 0.4312], ["Si", 0.3333, 0.5, 0.4312], ["Si", 0.5, 0.8333, 0.4312], ["Si", 0.5, 0.3333, 0.4312], ["Si", 0.6667, 0.6667, 0.4312], ["Si", 0.8333, 0.0, 0.4312], ["Si", 0.6667, 0.1667, 0.4312], ["Si", 0.8333, 0.5, 0.4312], ["Si", 0.0, 0.8333, 0.4312], ["Si", 0.0, 0.3333, 0.4312], ["C", 1.0, 0.5, 0.4176], ["C", 0.1667, 0.8333, 0.4176], ["C", 0.0, 0.0, 0.4176], ["C", 0.1667, 0.3333, 0.4176], ["C", 0.3333, 0.6667, 0.4176], ["C", 0.3333, 0.1667, 0.4176], ["C", 0.5, 0.5, 0.4176], ["C", 0.6667, 0.8333, 0.4176], ["C", 0.5, 1.0, 0.4176], ["C", 0.6667, 0.3333, 0.4176], ["C", 0.8333, 0.6667, 0.4176], ["C", 0.8333, 0.1667, 0.4176], ["Si", 1.0, 0.5, 0.3765], ["Si", 0.1667, 0.8333, 0.3765], ["Si", 0.0, 0.0, 0.3765], ["Si", 0.1667, 0.3333, 0.3765], ["Si", 0.3333, 0.6667, 0.3765], ["Si", 0.3333, 0.1667, 0.3765], ["Si", 0.5, 0.5, 0.3765], ["Si", 0.6667, 0.8333, 0.3765], ["Si", 0.5, 1.0, 0.3765], ["Si", 0.6667, 0.3333, 0.3765], ["Si", 0.8333, 0.6667, 0.3765], ["Si", 0.8333, 0.1667, 0.3765], ["C", 0.1667, 0.6667, 0.3628], ["C", 0.3333, 0.0, 0.3628], ["C", 0.1667, 0.1667, 0.3628], ["C", 0.3333, 0.5, 0.3628], ["C", 0.5, 0.8333, 0.3628], ["C", 0.5, 0.3333, 0.3628], ["C", 0.6667, 0.6667, 0.3628], ["C", 0.8333, 0.0, 0.3628], ["C", 0.6667, 0.1667, 0.3628], ["C", 0.8333, 0.5, 0.3628], ["C", 0.0, 0.8333, 0.3628], ["C", 0.0, 0.3333, 0.3628], ["H", 0.1667, 0.6667, 0.3396], ["H", 0.3333, 0.0, 0.3396], ["H", 0.1667, 0.1667, 0.3396], ["H", 0.3333, 0.5, 0.3396], ["H", 0.5, 0.8333, 0.3396], ["H", 0.5, 0.3333, 0.3396], ["H", 0.6667, 0.6667, 0.3396], ["H", 0.8333, 0.0, 0.3396], ["H", 0.6667, 0.1667, 0.3396], ["H", 0.8333, 0.5, 0.3396], ["H", 0.0, 0.8333, 0.3396], ["H", 0.0, 0.3333, 0.3396], ["Si", 0.0033, 0.4987, 0.9992], ["Si", 0.1651, 0.8308, 0.0004], ["Si", 0.999, 0.9969, 0.0008], ["Si", 0.1675, 0.3317, 0.9992], ["Si", 0.3312, 0.6652, 0.0012], ["Si", 0.3354, 0.1656, 1.0], ["Si", 0.5001, 0.499, 0.0003], ["Si", 0.6669, 0.834, 0.0012], ["Si", 0.4975, 0.9971, 0.0014], ["Si", 0.6645, 0.3342, 0.9984], ["Si", 0.8289, 0.6615, 0.9983], ["Si", 0.8347, 0.1677, 0.0004], ["C", 0.1659, 0.6662, 0.014], ["C", 0.3318, 0.9978, 0.0143], ["C", 0.167, 0.1657, 0.013], ["C", 0.3325, 0.4983, 0.0133], ["C", 0.4992, 0.8314, 0.0143], ["C", 0.4999, 0.333, 0.0139], ["C", 0.6667, 0.6666, 0.0134], ["C", 0.8335, 0.0001, 0.0143], ["C", 0.6658, 0.1668, 0.0125], ["C", 0.8344, 0.4983, 0.0123], ["C", 0.9971, 0.8286, 0.0127], ["C", 0.0018, 0.3324, 0.0134], ["Si", 0.1662, 0.6666, 0.0548], ["Si", 0.3328, 0.9996, 0.0549], ["Si", 0.1668, 0.167, 0.0544], ["Si", 0.3329, 0.4992, 0.0545], ["Si", 0.4997, 0.8328, 0.0551], ["Si", 0.5, 0.3331, 0.0545], ["Si", 0.6669, 0.6665, 0.0545], ["Si", 0.8334, 0.0001, 0.0549], ["Si", 0.6665, 0.1672, 0.0542], ["Si", 0.8335, 0.4998, 0.0539], ["Si", 0.9989, 0.8317, 0.0543], ["Si", 0.0006, 0.3332, 0.0545], ["C", 0.1667, 0.5, 0.0682], ["C", 0.3333, 0.8333, 0.0682], ["C", 0.1667, 1.0, 0.0682], ["C", 0.3333, 0.3333, 0.0682], ["C", 0.5, 0.6667, 0.0682], ["C", 0.5, 0.1667, 0.0682], ["C", 0.6667, 0.5, 0.0682], ["C", 0.8333, 0.8333, 0.0682], ["C", 0.6667, 1.0, 0.0682], ["C", 0.8333, 0.3333, 0.0682], ["C", 0.0, 0.6667, 0.0682], ["C", 0.0, 0.1667, 0.0682], ["Si", 0.1667, 0.5, 0.1094], ["Si", 0.3333, 0.8333, 0.1094], ["Si", 0.1667, 1.0, 0.1094], ["Si", 0.3333, 0.3333, 0.1094], ["Si", 0.5, 0.6667, 0.1094], ["Si", 0.5, 0.1667, 0.1094], ["Si", 0.6667, 0.5, 0.1094], ["Si", 0.8333, 0.8333, 0.1094], ["Si", 0.6667, 1.0, 0.1094], ["Si", 0.8333, 0.3333, 0.1094], ["Si", 0.0, 0.6667, 0.1094], ["Si", 0.0, 0.1667, 0.1094], ["C", 0.1667, 0.6667, 0.1231], ["C", 0.3333, 0.0, 0.1231], ["C", 0.1667, 0.1667, 0.1231], ["C", 0.3333, 0.5, 0.1231], ["C", 0.5, 0.8333, 0.1231], ["C", 0.5, 0.3333, 0.1231], ["C", 0.6667, 0.6667, 0.1231], ["C", 0.8333, 0.0, 0.1231], ["C", 0.6667, 0.1667, 0.1231], ["C", 0.8333, 0.5, 0.1231], ["C", 0.0, 0.8333, 0.1231], ["C", 0.0, 0.3333, 0.1231], ["Si", 0.1667, 0.6667, 0.1641], ["Si", 0.3333, 0.0, 0.1641], ["Si", 0.1667, 0.1667, 0.1641], ["Si", 0.3333, 0.5, 0.1641], ["Si", 0.5, 0.8333, 0.1641], ["Si", 0.5, 0.3333, 0.1641], ["Si", 0.6667, 0.6667, 0.1641], ["Si", 0.8333, 0.0, 0.1641], ["Si", 0.6667, 0.1667, 0.1641], ["Si", 0.8333, 0.5, 0.1641], ["Si", 0.0, 0.8333, 0.1641], ["Si", 0.0, 0.3333, 0.1641], ["C", 1.0, 0.5, 0.1776], ["C", 0.1667, 0.8333, 0.1776], ["C", 0.0, 0.0, 0.1776], ["C", 0.1667, 0.3333, 0.1776], ["C", 0.3333, 0.6667, 0.1776], ["C", 0.3333, 0.1667, 0.1776], ["C", 0.5, 0.5, 0.1776], ["C", 0.6667, 0.8333, 0.1776], ["C", 0.5, 1.0, 0.1776], ["C", 0.6667, 0.3333, 0.1776], ["C", 0.8333, 0.6667, 0.1776], ["C", 0.8333, 0.1667, 0.1776], ["Si", 1.0, 0.5, 0.2188], ["Si", 0.1667, 0.8333, 0.2188], ["Si", 0.0, 0.0, 0.2188], ["Si", 0.1667, 0.3333, 0.2188], ["Si", 0.3333, 0.6667, 0.2188], ["Si", 0.3333, 0.1667, 0.2188], ["Si", 0.5, 0.5, 0.2188], ["Si", 0.6667, 0.8333, 0.2188], ["Si", 0.5, 1.0, 0.2188], ["Si", 0.6667, 0.3333, 0.2188], ["Si", 0.8333, 0.6667, 0.2188], ["Si", 0.8333, 0.1667, 0.2188], ["C", 0.1667, 0.6667, 0.2325], ["C", 0.3333, 0.0, 0.2325], ["C", 0.1667, 0.1667, 0.2325], ["C", 0.3333, 0.5, 0.2325], ["C", 0.5, 0.8333, 0.2325], ["C", 0.5, 0.3333, 0.2325], ["C", 0.6667, 0.6667, 0.2325], ["C", 0.8333, 0.0, 0.2325], ["C", 0.6667, 0.1667, 0.2325], ["C", 0.8333, 0.5, 0.2325], ["C", 0.0, 0.8333, 0.2325], ["C", 0.0, 0.3333, 0.2325], ["H", 0.1667, 0.6667, 0.2557], ["H", 0.3333, 0.0, 0.2557], ["H", 0.1667, 0.1667, 0.2557], ["H", 0.3333, 0.5, 0.2557], ["H", 0.5, 0.8333, 0.2557], ["H", 0.5, 0.3333, 0.2557], ["H", 0.6667, 0.6667, 0.2557], ["H", 0.8333, 0.0, 0.2557], ["H", 0.6667, 0.1667, 0.2557], ["H", 0.8333, 0.5, 0.2557], ["H", 0.0, 0.8333, 0.2557], ["H", 0.0, 0.3333, 0.2557], ["Hf", 0.0546, 0.5179, 0.8192], ["O", 0.8242, 0.6605, 0.6323], ["O", 0.5526, 0.7708, 0.8708], ["N", 0.0083, 0.9952, 0.6338], ["O", 0.0268, 0.4892, 0.9046], ["Hf", 0.1677, 0.6894, 0.6623], ["O", 0.3613, 0.6398, 0.9146], ["O", 0.0281, 0.4991, 0.9644], ["O", 0.8577, 0.2088, 0.8953], ["Hf", 0.9831, 0.3253, 0.6594], ["O", 0.644, 0.6357, 0.9119], ["O", 0.9959, 0.1703, 0.6825], ["O", 0.8195, 0.8795, 0.6898], ["O", 0.9149, 0.5048, 0.8503], ["Ta", 0.681, 0.1462, 0.8126], ["O", 0.8035, 0.6425, 0.9625], ["O", 0.8779, 0.3073, 0.7996], ["O", 0.3749, 0.3424, 0.7992], ["O", 0.8902, 0.0023, 0.7436], ["O", 0.2366, 0.0374, 0.7828], ["N", 0.8676, 0.0248, 0.8572], ["O", 0.4757, 0.1599, 0.6829], ["N", 0.6682, 0.3359, 0.6325], ["Hf", 0.3489, 0.5081, 0.6576], ["O", 0.0204, 0.6351, 0.7901], ["O", 0.1773, 0.3369, 0.9622], ["O", 0.6789, 0.943, 0.9146], ["O", 0.0079, 0.5001, 0.6315], ["Ta", 0.4499, 0.7494, 0.72], ["Hf", 0.6769, 0.9982, 0.8723], ["Ta", 0.8246, 0.0483, 0.7083], ["Ta", 0.3111, 0.9862, 0.9409], ["O", 0.4798, 0.9784, 0.9655], ["Hf", 0.4481, 0.5448, 0.8914], ["O", 0.3911, 0.1261, 0.7338], ["Ta", 0.8547, 0.3905, 0.8834], ["O", 0.507, 0.4998, 0.9648], ["O", 0.1647, 0.3317, 0.6323], ["Hf", 0.4769, 0.3274, 0.7059], ["N", 0.1458, 0.9814, 0.6857], ["Hf", 0.1658, 0.4978, 0.9352], ["N", 0.514, 0.0088, 0.6321], ["Hf", 0.7099, 0.8366, 0.7686], ["O", 0.0662, 0.3535, 0.8482], ["O", 0.4463, 0.3766, 0.7474], ["Hf", 0.9783, 0.9903, 0.8229], ["O", 0.3098, 0.6223, 0.7456], ["Hf", 0.8525, 0.0216, 0.9415], ["N", 0.9756, 0.6602, 0.6785], ["Hf", 0.4431, 0.7235, 0.833], ["Ta", 0.4036, 0.2044, 0.7748], ["O", 0.2406, 0.6772, 0.8324], ["N", 0.5548, 0.1892, 0.7918], ["O", 0.7149, 0.2099, 0.854], ["O", 0.2051, 0.3687, 0.9035], ["Hf", 0.1746, 0.1452, 0.6582], ["Ta", 0.6188, 0.1721, 0.6575], ["O", 0.6562, 0.3479, 0.9632], ["Ta", 0.2379, 0.3483, 0.8267], ["O", 0.5671, 0.6687, 0.7403], ["O", 0.4837, 0.678, 0.6841], ["Hf", 0.4926, 0.8247, 0.9373], ["Ta", 0.6504, 0.4986, 0.9377], ["O", 0.7343, 0.429, 0.9059], ["O", 0.3299, 0.6664, 0.9654], ["O", 0.8373, 0.1875, 0.6301], ["O", 0.1598, 0.8183, 0.6313], ["O", 0.1702, 0.8343, 0.964], ["N", 0.3807, 0.5003, 0.8487], ["Ta", 0.7938, 0.5017, 0.6633], ["O", 0.2374, 0.0518, 0.9121], ["N", 0.5361, 0.6992, 0.7961], ["O", 0.4478, 0.3728, 0.9145], ["N", 0.7408, 0.0277, 0.7889], ["O", 0.0918, 0.8912, 0.8247], ["O", 0.6158, 0.9239, 0.7309], ["O", 0.5572, 0.9555, 0.8339], ["O", 0.3218, 0.336, 0.6836], ["Ta", 0.2614, 0.9492, 0.7127], ["O", 0.4859, 0.501, 0.6303], ["Hf", 0.9415, 0.833, 0.6652], ["O", 0.141, 0.8456, 0.743], ["N", 0.3332, 0.8237, 0.6954], ["Ta", 0.0209, 0.1967, 0.877], ["O", 0.41, 0.9238, 0.9143], ["O", 0.8152, 0.3334, 0.6772], ["N", 0.335, 0.1549, 0.9629], ["O", 0.2053, 0.4579, 0.796], ["Hf", 0.5396, 0.8526, 0.6539], ["Hf", 0.249, 0.229, 0.9301], ["O", 0.158, 0.1708, 0.8515], ["O", 0.6728, 0.8334, 0.6294], ["N", 0.3448, 0.6814, 0.634], ["Hf", 0.9227, 0.1868, 0.7706], ["O", 0.6683, 0.8511, 0.9653], ["O", 0.0635, 0.1669, 0.7979], ["N", 0.8912, 0.8378, 0.787], ["O", 0.1618, 0.4988, 0.6764], ["N", 0.6562, 0.4863, 0.6892], ["O", 0.8426, 0.1663, 0.9647], ["Hf", 0.408, 0.534, 0.7701], ["O", 0.8771, 0.2219, 0.7296], ["Ta", 0.0638, 0.8269, 0.785], ["O", 0.6776, 0.0379, 0.6784], ["O", 0.3261, 0.1727, 0.6306], ["O", 0.0254, 0.1073, 0.9138], ["O", 0.9894, 0.9915, 0.9655]]}, "definitions": "The barrier for holes is the channel's valence edge less the insulator's, and that for electrons is the insulator's conduction edge less the channel's. By our own rule, the glass's valence edge passes over one filled level for every 20 anions, which in oxides usually puts it 0.2 to 0.7 eV under the highest, and with nitrogen can put it further. Its conduction edge passes over up to as many empty levels that are spread over fewer than ten atoms.", "run_times": ["r²SCAN and HSE06 on the channel's crystal (8 atoms): 8 s on 16 vCPUs (Intel Xeon).", "melt, quench and vibrations of the glass with PET-MAD, 6 runs (105 atoms): 823 to 2,530 s each on 4 vCPUs (AMD EPYC, Intel Xeon).", "r²SCAN relaxation of the glass in the DFT code, 6 runs (105 atoms): 211 to 1,931 s each on 16 vCPUs (AMD EPYC, Intel Xeon).", "levels of the glass in the DFT code, once with HSE06 and twice with dielectric-dependent PBE0, 6 runs (105 atoms): 334 to 1,585 s each on 16 vCPUs (AMD EPYC, Intel Xeon).", "melt and quench of the insulator on the channel with PET-MAD, 10 runs (275 atoms): 634 to 3,030 s each on 16 vCPUs (AMD EPYC, Intel Xeon).", "r²SCAN relaxation of the stack in the DFT code, 10 runs (371 atoms): 247 to 901 s each on 16 vCPUs (AMD EPYC, Intel Xeon)."]}